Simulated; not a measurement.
{"formula": "Sr5Ag2Sn", "space_group": "I4/mcm", "property": "Mössbauer parameters", "of": {"nucleus": "119Sn"}, "method": {"name": "r²SCAN", "program": "dft", "known_error": "In our tests its isomer shifts missed 27 measured ones by 0.12 mm/s on average, and its splittings were typically a quarter off, and too large for tin(II)."}, "notes": ["The parameters are for atoms at rest. Velocities are for the γ ray of 23.87 keV. The splitting has the sign of eQVzz, for the excited level's tabulated quadrupole moment Q of −132 mb (Stone, IAEA, INDC(NDS)-0833, 2021).", "The isomer shift is against CaSnO₃ or SnO₂, from the density at the nucleus by a straight line that is fitted to the measured shifts of 27 sites. How well it ranks similar crystals hasn't been tested.", "Spin–orbit coupling is left out, which can move the gradients at and beside Sn. In our tests it moved some heavy elements' by next to nothing, and Bi's in Bi₂Se₃ by over half."], "values": {"sites": {"Sn": {"isomer_shift_mm_per_s": 1.9, "quadrupole_splitting_mm_per_s": -0.16, "Vzz_1e21_V_per_m2": 1.91, "asymmetry": 0, "Vzz_axis": "along c (towards a neighbouring Sr)"}}}, "structure": {"cell": {"a": 8.533, "c": 15.897}, "sites": [["Sr", "4c", 0, 0, 0], ["Sr", "16l", 0.1757, 0.6757, 0.1432], ["Ag", "8h", 0.3845, 0.8845, 0], ["Sn", "4a", 0, 0, 0.25]], "relaxed_in": "r²SCAN", "starting_structure": "a calculated one from the Alexandria database"}, "ground_state": {"method": "r²SCAN", "program": "dft", "energy_above_hull_meV_per_atom": 25, "magnetic_order": "none"}, "notes_on_the_results": {"notes": ["At Sn, a coarser mesh of k-points changes the quadrupole splitting by 0.01 mm/s.", "By Löwdin's projections, Sn's valence shell holds 1.37 s and 3.40 p electrons, of which the p orbital along the axis of Vzz holds 1.12 electrons, and the two across it 1.14 each on average. These counts move charge from anions to cations, so they compare only between sites with like neighbours, and to about 0.03 electron. In our tests an imbalance of under 0.2 electron followed the gradient poorly. In a few test crystals an s electron was worth about +3.6 mm/s of shift, and a p electron −0.4."]}, "run_times": {"this_property": ["r²SCAN single point with electric field gradients (16 atoms, 392 k-points): 20 s on 16 vCPUs (AMD EPYC).", "r²SCAN single point with electric field gradients (16 atoms, 144 k-points): 46 s on 4 vCPUs (AMD EPYC).", "r²SCAN single point (16 atoms, 144 k-points): 72 s on 4 vCPUs (AMD EPYC).", "Together these used 13 vCPU-minutes."]}}